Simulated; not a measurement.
{"formula": "CaPt5As2", "space_group": "Immm", "property": "Bader charges", "method": {"name": "r²SCAN, with Bader's analysis of the density", "program": "our DFT code", "known_error": "In our tests on over 100 crystals, our DFT code's and VASP's mean charges of an element differed by 0.01 e in the median, and by about 0.3 e at most, in perchlorates, where our DFT code's match a calculation with all the electrons."}, "notes": ["Sites are numbered by element in the order of the structure's list, and are given only where an element's atoms differ by 0.05 e or more.", "A Bader charge is not an oxidation state: in a salt it's usually smaller, and in an alloy it also counts how the atoms share the space.", "Our own script averages the atoms' charges, and gives any maximum of the density on a bond between two like atoms of a non-metal or metalloid to those atoms.", "Electrons between the atoms, as in an electride, count as an atom's unless the density has a maximum there.", "The values leave out spin–orbit coupling."], "structure": {"cell": {"a": 4.047, "b": 7.164, "c": 9.723}, "sites": [["Ca", "2a", 0, 0, 0], ["Pt", "2d", 0.5, 0, 0.5], ["Pt", "8l", 0, 0.2018, 0.3573], ["As", "4j", 0.5, 0, 0.2479]], "relaxed_in": "r²SCAN", "starting_structure": "a calculated one from the Alexandria database"}, "values": {"mean_charges_e": {"Ca": 1.49, "Pt": -0.39, "As": 0.24}, "charges_of_unlike_sites_e": {"Pt1": -0.27, "Pt2": -0.42}, "mean_basin_volumes_Å3": {"Ca": 13.3, "Pt": 19.5, "As": 15.0}}, "ground_state": {"method": "r²SCAN", "program": "our DFT code", "energy_above_hull_meV_per_atom": 116, "magnetic_order": "none"}, "notes_on_the_results": {"notes": ["The remaining notes are on the crystal's structure and ground state.", "Spin–orbit coupling takes the ground state's density of states at the Fermi level from 0.54 to 0.41 per eV per atom."]}, "run_times": {"this_property": ["Our DFT code, r²SCAN single point with Bader charges (8 atoms, 640 k-points): 53 s on 4 vCPUs (Intel Xeon)."]}}